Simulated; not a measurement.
{"series": "Guests at the coincidence interface of Ir(111) with two sheets of graphene", "what_changes": "the guest", "about": "These values are gathered from the members' own records, and the series may have further members that aren't given here. A pair of members is compared in the methods that have both. The methods disagree on it if two put it in opposite orders, each by more than any stated margin, and it's otherwise too close to tell if one is within that margin. Signs are counted likewise. A percentage is null where the mean size is within the margin. Agreement between methods doesn't show that they're right.", "quantities": [{"quantity": "segregation energy, in eV: the guest's lowest form at the interface less its lowest in the bulk, so negative where it's bound", "methods_and_checks": ["r²SCAN+rVV10 relaxations, from a learned potential's search, with the other methods as single points on those structures, scaled to their own lattices. They're at 0 K, with one guest in a small periodic cell. In our tests on 6 cases at interfaces, twice the area moved the lowest segregation energy by 0.04 eV on average (8% of the mean size, and at most 0.11 eV), and the change in the work of separation by 0.07 eV on average (8% of the mean size, and at most 0.18 eV). Harder searches on other potentials found a form over 0.05 eV lower, in the bulk or at the interface, in none of 20 random cases, and on the faces in 4 of 20. None of those tests had a compound wire or SiO2. Too few measurements could be compared to pass or fail our segregation energies at interfaces. Against the only one, a loosely measured enthalpy at Al's interface with Al₂O₃, r²SCAN bound the guest too weakly, by 57% of the measured size."], "members": [{"member": "H", "r²SCAN+rVV10": -1.47, "rev-vdW-DF2": -1.38, "RPBE+D4": -1.32}, {"member": "B", "r²SCAN+rVV10": -1.31, "rev-vdW-DF2": -1.17, "RPBE+D4": -1.23}, {"member": "C", "r²SCAN+rVV10": -2.26, "rev-vdW-DF2": -2.02, "RPBE+D4": -2.21}, {"member": "N", "r²SCAN+rVV10": -3.04, "rev-vdW-DF2": -2.89, "RPBE+D4": -3.24}, {"member": "O", "r²SCAN+rVV10": -3.7, "rev-vdW-DF2": -3.57, "RPBE+D4": -4.34}, {"member": "F", "r²SCAN+rVV10": -3.65, "rev-vdW-DF2": -3.41, "RPBE+D4": -3.98}, {"member": "Al", "r²SCAN+rVV10": -0.46, "rev-vdW-DF2": -0.46, "RPBE+D4": -0.48}, {"member": "Si", "r²SCAN+rVV10": -0.88, "rev-vdW-DF2": -0.88, "RPBE+D4": -0.84}, {"member": "P", "note": "In RPBE+D4, at the interface, the program questioned a state or an energy (dispersion_reference_change).", "r²SCAN+rVV10": -2.35, "rev-vdW-DF2": -2.25, "RPBE+D4": -1.87}, {"member": "S", "r²SCAN+rVV10": -3.58, "rev-vdW-DF2": -3.35, "RPBE+D4": -3.39}, {"member": "Cl", "r²SCAN+rVV10": -4.52, "rev-vdW-DF2": -4.19, "RPBE+D4": -4.47}, {"member": "Ti", "r²SCAN+rVV10": -0.55, "rev-vdW-DF2": -0.48, "RPBE+D4": -0.52}, {"member": "Mn", "r²SCAN+rVV10": -0.36, "rev-vdW-DF2": -0.27, "RPBE+D4": -0.29}, {"member": "Co", "r²SCAN+rVV10": -0.34, "rev-vdW-DF2": -0.21, "RPBE+D4": -0.23}, {"member": "Cu", "r²SCAN+rVV10": -0.37, "rev-vdW-DF2": -0.39, "RPBE+D4": -0.48}, {"member": "Ru", "r²SCAN+rVV10": -0.11, "rev-vdW-DF2": -0.09, "RPBE+D4": -0.1}, {"member": "W", "r²SCAN+rVV10": -0.4, "rev-vdW-DF2": -0.36, "RPBE+D4": -0.35}, {"member": "Th", "note": "In RPBE+D4, at the interface, the program questioned a state or an energy (dispersion_reference_change).", "r²SCAN+rVV10": -5.03, "rev-vdW-DF2": -4.53, "RPBE+D4": -4.58}], "agreement": {"margin": 0.05, "all methods": {"on_each_member's_sign": {"agree": 18, "disagree": 0}, "on_each_pair's_order": {"agree": 143, "disagree": 1, "too_close_to_tell": 9}}, "rev-vdW-DF2 against r²SCAN+rVV10": {"on_each_member's_sign": {"agree": 18, "disagree": 0}, "on_each_pair's_order": {"agree": 146, "disagree": 0, "too_close_to_tell": 7}, "mean_difference": 0.138, "mean_absolute_difference_as_percent_of_the_mean_size": 7.3, "mean_absolute_difference_in_changes_between_members_as_percent_of_their_mean_size": 7.7}, "RPBE+D4 against r²SCAN+rVV10": {"on_each_member's_sign": {"agree": 18, "disagree": 0}, "on_each_pair's_order": {"agree": 143, "disagree": 1, "too_close_to_tell": 9}, "mean_difference": 0.0256, "mean_absolute_difference_as_percent_of_the_mean_size": 8.9, "mean_absolute_difference_in_changes_between_members_as_percent_of_their_mean_size": 14.2}}}, {"quantity": "change in the ideal work of separation, in eV for each guest, when the interface is parted into two free faces, with the guest on the face of the wire", "methods_and_checks": ["r²SCAN+rVV10 relaxations, from a learned potential's search, with the other methods as single points on those structures, scaled to their own lattices. They're at 0 K, with one guest in a small periodic cell. In our tests on 6 cases at interfaces, twice the area moved the lowest segregation energy by 0.04 eV on average (8% of the mean size, and at most 0.11 eV), and the change in the work of separation by 0.07 eV on average (8% of the mean size, and at most 0.18 eV). Harder searches on other potentials found a form over 0.05 eV lower, in the bulk or at the interface, in none of 20 random cases, and on the faces in 4 of 20. None of those tests had a compound wire or SiO2. This sort missed its lab check, of the sign of a guest's effect on adhesion. With the guest in the lowest form that counted on either face, r²SCAN (in some cases r²SCAN+rVV10) had the right sign in 12 of 13 cases where it lowers a measured adhesion, and in 6 of 11 where it raises one (3 of 11 before we found values on oxides' faces unsound, and stopped counting them). With the guest kept on the wire's face those were 9 of 13 and 9 of 11. Most of the measurements are loose, and a bare face can be far more reactive than a real one."], "members": [{"member": "H", "r²SCAN+rVV10": -0.18, "rev-vdW-DF2": -0.15, "RPBE+D4": -0.16}, {"member": "C", "note": "In r²SCAN+rVV10, on the faces, the final single point has forces of up to 0.39 eV/Å, so the form may lie somewhat lower.", "r²SCAN+rVV10": -0.18, "rev-vdW-DF2": -0.12, "RPBE+D4": -0.14}, {"member": "N", "r²SCAN+rVV10": -0.18, "rev-vdW-DF2": -0.14, "RPBE+D4": -0.19}, {"member": "O", "r²SCAN+rVV10": -0.25, "rev-vdW-DF2": -0.22, "RPBE+D4": -0.33}, {"member": "F", "r²SCAN+rVV10": -0.79, "rev-vdW-DF2": -0.8, "RPBE+D4": -1.15}, {"member": "Al", "note": "In RPBE+D4, on the faces, the program questioned a state or an energy (dispersion_reference_change).", "r²SCAN+rVV10": -0.1, "rev-vdW-DF2": -0.06, "RPBE+D4": -0.14}, {"member": "Si", "r²SCAN+rVV10": -0.14, "rev-vdW-DF2": -0.22, "RPBE+D4": -0.14}, {"member": "P", "note": "In RPBE+D4, at the interface, the program questioned a state or an energy (dispersion_reference_change).", "r²SCAN+rVV10": -1.3, "rev-vdW-DF2": -1.11, "RPBE+D4": -1.22}, {"member": "S", "r²SCAN+rVV10": -1.55, "rev-vdW-DF2": -1.3, "RPBE+D4": -1.41}, {"member": "Cl", "r²SCAN+rVV10": -1.85, "rev-vdW-DF2": -1.61, "RPBE+D4": -1.87}, {"member": "Ti", "r²SCAN+rVV10": 0.0, "rev-vdW-DF2": 0.0, "RPBE+D4": 0.03}, {"member": "Mn", "note": "In RPBE+D4, on the faces, the program questioned a state or an energy (dispersion_reference_change).", "r²SCAN+rVV10": 0.0, "rev-vdW-DF2": 0.0, "RPBE+D4": 0.0}, {"member": "Co", "r²SCAN+rVV10": 0.0, "rev-vdW-DF2": 0.0, "RPBE+D4": -0.02}, {"member": "Cu", "r²SCAN+rVV10": -0.01, "rev-vdW-DF2": -0.01, "RPBE+D4": -0.05}, {"member": "Ru", "r²SCAN+rVV10": 0.0, "rev-vdW-DF2": 0.0, "RPBE+D4": 0.0}, {"member": "W", "r²SCAN+rVV10": 0.0, "rev-vdW-DF2": 0.0, "RPBE+D4": 0.03}, {"member": "Th", "note": "In RPBE+D4, at the interface, the program questioned a state or an energy (dispersion_reference_change).", "r²SCAN+rVV10": 0.33, "rev-vdW-DF2": 0.38, "RPBE+D4": -0.01}], "agreement": {"margin": 0.05, "all methods": {"on_each_member's_sign": {"agree": 10, "disagree": 0, "too_close_to_tell": 7}, "on_each_pair's_order": {"agree": 103, "disagree": 0, "too_close_to_tell": 33}}, "rev-vdW-DF2 against r²SCAN+rVV10": {"on_each_member's_sign": {"agree": 11, "disagree": 0, "too_close_to_tell": 6}, "on_each_pair's_order": {"agree": 112, "disagree": 0, "too_close_to_tell": 24}, "mean_difference": 0.0494, "mean_absolute_difference_as_percent_of_the_mean_size": 14.9, "mean_absolute_difference_in_changes_between_members_as_percent_of_their_mean_size": 14.9}, "RPBE+D4 against r²SCAN+rVV10": {"on_each_member's_sign": {"agree": 10, "disagree": 0, "too_close_to_tell": 7}, "on_each_pair's_order": {"agree": 105, "disagree": 0, "too_close_to_tell": 31}, "mean_difference": -0.0335, "mean_absolute_difference_as_percent_of_the_mean_size": 18.2, "mean_absolute_difference_in_changes_between_members_as_percent_of_their_mean_size": 20.1}}}, {"quantity": "change in the ideal work of separation, in eV for each guest, when the interface is parted into two free faces, with the guest on the face of the other material", "methods_and_checks": ["r²SCAN+rVV10 relaxations, from a learned potential's search, with the other methods as single points on those structures, scaled to their own lattices. They're at 0 K, with one guest in a small periodic cell. In our tests on 6 cases at interfaces, twice the area moved the lowest segregation energy by 0.04 eV on average (8% of the mean size, and at most 0.11 eV), and the change in the work of separation by 0.07 eV on average (8% of the mean size, and at most 0.18 eV). Harder searches on other potentials found a form over 0.05 eV lower, in the bulk or at the interface, in none of 20 random cases, and on the faces in 4 of 20. None of those tests had a compound wire or SiO2. This sort missed its lab check, of the sign of a guest's effect on adhesion. With the guest in the lowest form that counted on either face, r²SCAN (in some cases r²SCAN+rVV10) had the right sign in 12 of 13 cases where it lowers a measured adhesion, and in 6 of 11 where it raises one (3 of 11 before we found values on oxides' faces unsound, and stopped counting them). With the guest kept on the wire's face those were 9 of 13 and 9 of 11. Most of the measurements are loose, and a bare face can be far more reactive than a real one."], "members": [{"member": "H", "r²SCAN+rVV10": 1.93, "rev-vdW-DF2": 1.87, "RPBE+D4": 1.94}, {"member": "C", "note": "In r²SCAN+rVV10, on the faces, the final single point has forces of up to 0.39 eV/Å, so the form may lie somewhat lower.", "r²SCAN+rVV10": 6.18, "rev-vdW-DF2": 5.94, "RPBE+D4": 6.03}, {"member": "N", "r²SCAN+rVV10": 4.62, "rev-vdW-DF2": 4.59, "RPBE+D4": 4.57}, {"member": "O", "r²SCAN+rVV10": 2.88, "rev-vdW-DF2": 2.71, "RPBE+D4": 2.69}, {"member": "F", "r²SCAN+rVV10": 1.15, "rev-vdW-DF2": 0.94, "RPBE+D4": 0.67}, {"member": "Al", "note": "In RPBE+D4, on the faces, the program questioned a state or an energy (dispersion_reference_change).", "r²SCAN+rVV10": 4.62, "rev-vdW-DF2": 4.02, "RPBE+D4": 4.67}, {"member": "Si", "r²SCAN+rVV10": 5.51, "rev-vdW-DF2": 5.04, "RPBE+D4": 5.53}, {"member": "P", "note": "In RPBE+D4, at the interface, the program questioned a state or an energy (dispersion_reference_change).", "r²SCAN+rVV10": 4.46, "rev-vdW-DF2": 4.53, "RPBE+D4": 4.8}, {"member": "S", "r²SCAN+rVV10": 3.65, "rev-vdW-DF2": 3.52, "RPBE+D4": 3.65}, {"member": "Cl", "r²SCAN+rVV10": 0.64, "rev-vdW-DF2": 0.65, "RPBE+D4": 0.49}, {"member": "Ti", "r²SCAN+rVV10": 6.76, "rev-vdW-DF2": 6.73, "RPBE+D4": 6.79}, {"member": "Mn", "note": "In RPBE+D4, on the faces, the program questioned a state or an energy (dispersion_reference_change).", "r²SCAN+rVV10": 4.23, "rev-vdW-DF2": 4.51, "RPBE+D4": 4.24}, {"member": "Co", "r²SCAN+rVV10": 4.19, "rev-vdW-DF2": 4.22, "RPBE+D4": 4.65}, {"member": "Cu", "r²SCAN+rVV10": 3.35, "rev-vdW-DF2": 3.03, "RPBE+D4": 3.48}, {"member": "Ru", "r²SCAN+rVV10": 5.54, "rev-vdW-DF2": 5.54, "RPBE+D4": 5.77}, {"member": "W", "r²SCAN+rVV10": 9.4, "rev-vdW-DF2": 9.59, "RPBE+D4": 9.47}, {"member": "Th", "note": "In RPBE+D4, at the interface, the program questioned a state or an energy (dispersion_reference_change).", "r²SCAN+rVV10": 8.36, "rev-vdW-DF2": 8.06, "RPBE+D4": 8.3}], "agreement": {"margin": 0.05, "all methods": {"on_each_member's_sign": {"agree": 17, "disagree": 0}, "on_each_pair's_order": {"agree": 127, "disagree": 7, "too_close_to_tell": 2}}, "rev-vdW-DF2 against r²SCAN+rVV10": {"on_each_member's_sign": {"agree": 17, "disagree": 0}, "on_each_pair's_order": {"agree": 129, "disagree": 3, "too_close_to_tell": 4}, "mean_difference": -0.116, "mean_absolute_difference_as_percent_of_the_mean_size": 4.1, "mean_absolute_difference_in_changes_between_members_as_percent_of_their_mean_size": 9.7}, "RPBE+D4 against r²SCAN+rVV10": {"on_each_member's_sign": {"agree": 17, "disagree": 0}, "on_each_pair's_order": {"agree": 129, "disagree": 3, "too_close_to_tell": 4}, "mean_difference": 0.0159, "mean_absolute_difference_as_percent_of_the_mean_size": 3.1, "mean_absolute_difference_in_changes_between_members_as_percent_of_their_mean_size": 8.7}}}]}